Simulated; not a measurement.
{"formula": "Tl2BiInCl6", "space_group": "R3", "property": "refractive index and optical absorption", "method": {"name": "r²SCAN with spin–orbit coupling, by independent particles, with the shift that would give HSE06's gap without the coupling, and without excitons, local fields or phonons", "program": "dft", "known_error": "In our tests it missed 15 measured gaps of compounds of Tl, Pb or Bi by 0.4 eV on average, mostly too low, and eight refractive indices were 4% too high."}, "notes": ["Each transition is smeared by 0.1 eV, which limits how well an onset is placed.", "In our tests on five halides of Tl or Pb, HSE06's gap with the coupling was 0.4 to 1.0 eV narrower than the measured one.", "The remaining notes are on the crystal's structure and ground state.", "Without spin–orbit coupling, the gap in r²SCAN+rVV10 of a compound of Pb, Bi or Po can be far wider than the real one, as it is in PbTe and Bi₂Te₃.", "With spin–orbit coupling a gap in r²SCAN+rVV10 is usually too narrow, so it needn't be nearer the real one than the gap without."], "caution": "The crystal's structure or ground state is in some doubt; see the notes after the results.", "structure": {"cell": {"a": 8.033, "c": 16.4}, "sites": [["Tl", "3a", 0, 0, 0], ["Tl", "3a", 0, 0, 0.4737], ["Bi", "3a", 0, 0, 0.7281], ["In", "3a", 0, 0, 0.2496], ["Cl", "9b", -0.0058, 0.3982, 0.4723], ["Cl", "9b", 0.0847, 0.6798, 0.2922]], "relaxed_in": "r²SCAN+rVV10", "starting_structure": "a calculated one from the Alexandria database"}, "values": {"refractive_index_at_long_wavelengths": 2.22, "electronic_permittivity": 4.91, "refractive_index_at_589_nm": 2.53, "birefringence_at_long_wavelengths": 0.008, "birefringence_at_589_nm": 0.003, "abbe_number": null, "onset_of_direct_absorption_at_1_per_μm_eV": 2.15, "onset_above_band_gap_eV": 0.07, "onset_of_direct_absorption_at_10_per_μm_eV": 2.53, "direct_absorption_at_589_nm_per_μm": 0, "efficiency_of_an_ideal_solar_cell_0.5_μm_thick_by_direct_absorption_percent": 17.3}, "ground_state": {"method": "r²SCAN+rVV10", "program": "dft", "energy_above_hull_meV_per_atom": 100, "magnetic_order": "none"}, "notes_on_the_results": {"notes": ["Every transition is moved up by 0.46 eV, which without the coupling would make the least direct gap 3.27 eV, as in HSE06. The coupling narrows r²SCAN's least direct gap by 1.12 eV, to 1.69 eV, which the shift makes 2.15 eV. It narrows r²SCAN's band gap by 0.69 eV, and the same change turns the 2.77 eV in HSE06 into 2.08 eV.", "Up to 9 eV, the mean ε₂, smoothed by 0.1 eV, has peaks of 3.7 at 2.7 eV, 3.7 at 4.0 eV and 6.3 at 6.3 eV.", "The mean index rises by 0.4342 from 656 to 486 nm, for an Abbe number of 3.5, which doesn't count, since the crystal absorbs at or near those wavelengths.", "Sunlight (AM1.5G) offers 12.9 mA/cm² above the band gap of 2.08 eV, of which a film 500 nm thick on a mirror, with no reflection at its front, absorbs 10.6 by direct transitions. With only the radiative loss of a perfect absorber with that gap, a film's efficiency would be 17.3%.", "Without the coupling, by the same functional and shift, absorption would reach 1 per μm at 3.27 eV, which is 0.50 eV above its band gap of 2.77 eV; the index at 589 nm would be 2.28; the Abbe number would be 10.0; a film's efficiency would be 2.0%.", "The remaining notes are on the crystal's structure and ground state.", "The crystal's relaxation moved far from the starting structure."]}, "run_times": {"this_property": ["r²SCAN single point, 2 runs (10 atoms): 15 s (50 k-points) and 28 s (162 k-points) on 4 vCPUs (Intel Xeon).", "r²SCAN single point with band energies, 3 runs (10 atoms, 50 k-points): from 14 s (bands at 15 k-points) to 26 s (bands at 46 k-points) on 4 vCPUs (Intel Xeon), summing to 57 s.", "HSE06 single point with band energies (10 atoms, 50 k-points, bands at 1 k-point): 14 s on 16 vCPUs (AMD EPYC).", "r²SCAN+SOC single point with band energies (10 atoms, 50 k-points, with a search for the band edges over many further k-points): 12 s on 16 vCPUs (AMD EPYC).", "r²SCAN+SOC single point with independent-particle optics (10 atoms, 4×4×4 k-mesh, 12×12×12 k-mesh for the optics, 204 bands): 5.9 min on 16 vCPUs (Intel Xeon).", "r²SCAN single point with independent-particle optics (10 atoms, 4×4×4 k-mesh, 12×12×12 k-mesh for the optics, 102 bands): 42 s on 16 vCPUs (AMD EPYC).", "r²SCAN single point with independent-particle optics (10 atoms, 4×4×4 k-mesh, 102 bands, k·p interpolation between the k-points): 41 s on 4 vCPUs (Intel Xeon).", "Together these used 2.0 vCPU-hours."]}}